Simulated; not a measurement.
{"material": "amorphous SiO₂/largely crystalline HfO₂ with an oxide layer of Ho, at 3.6×10¹⁴ cations/cm²", "family": "thinner and thicker dipole layers between amorphous silica and largely crystalline hafnia", "design": {"dopant": "Ho", "codopant": null, "share": 50, "cations": 4}, "added_cations_1e14_per_cm2": {"Ho": 3.63}, "method": "Learned potentials made this structure. NEP89 quenched the two films, and PET-MAD relaxed them, and then, with every mass set to 25 u, melted the middle of the stack at 5000 K, held it at 3200 K for 4.5 ps, cooled it to 1400 K in 9 ps and then to 100 K, and relaxed it. r²SCAN in our DFT code at 500 eV (PAW, Γ point, dipole correction) then relaxed it for up to 12 steps, towards 0.12 eV/Å. Atoms tagged 0 stayed where the potentials put them, and those tagged 2 moved as one body. The undoped stacks' and crystalline oxides' values were calculated beforehand in our DFT code, with the same PAW files. A threshold shift is the vacuum step of a blank, which is the same stack with a layer of HfO₂, less this stack's. The learned potential is poor for open 4f shells, so it melted Y in place of Ho, and only the DFT relaxation tells the two apart. There Ho is trivalent, with its 4f electrons held in the core, so their levels are left out of the gap. The blank's layer has as many cations as this one. What HSE06 adds to the blank is taken from a blank with eight. No cell was tested for whether bonds still join the silica to the hafnia.", "check_against_measurements": "At this dose the method failed its check. With La, Al and Y, mean shifts from the blank were 0.165 V off, where predicting no shift gives 0.166, though the three came out in the measured order. From the stack with no layer, which wasn't the check's zero, they were 0.05 V off. The measured values were interpolated or scaled from other doses, and the other elements and quantities are unchecked at this one. No measured shift was compared for Ho.", "limits": "There is no silicon channel, gate metal or fixed charge, and the layer was put at the interface by hand. The potentials have no explicit long-range electrostatics. PET-MAD's energies favour large dipoles more than r²SCAN's do, so it probably exaggerates differences between layers. The slab's free faces can set its gap. The melt's height is fixed by an assumed volume for each oxide, which the added thickness mostly repeats.", "note": "This is one small glass. Its step scatters from glass to glass by 0.6 to 1.2 V, depending on the layer, so only the mean of many is a prediction. A state's shares are as our DFT code divides it among the atoms, and another division would give other shares.", "caution": "Some of these results are doubtful; see the notes after them.", "zero_of_the_shifts": "The blank only adds HfO₂ to HfO₂, which should shift nothing, yet its vacuum step lies 0.21 ± 0.05 V from that of the stack with no layer, for an unknown cause. So the zero of these shifts is unsure by about that much, and those from the blank were mostly more negative than the measured ones. This layer's mean shift is negative from the blank and positive from the stack with no layer, so the calculation doesn't show which way it moves a threshold.", "threshold_shift_of_all_cells_V": {"mean": -0.063, "standard_error": 0.062, "cells": 128, "mean_from_the_stack_with_no_layer": 0.15}, "r2SCAN": {"vacuum_step_hafnia_less_silica_eV": -1.403, "slab_gap_eV": 4.539, "highest_filled_state_shares": {"O": 0.95, "Si": 0.0, "Hf": 0.04, "Ho": 0.0}, "lowest_empty_state_shares": {"O": 0.4, "Si": 0.0, "Hf": 0.6, "Ho": 0.0}, "threshold_shift_V": 0.006, "largest_force_left_eV_per_angstrom": 0.114, "dopants": {"Ho": {"effective_coordination_number": 5.83, "oxygen_bond_angstrom": 2.294, "share_of_its_oxygens_on_Si": 0.59, "share_of_its_oxygens_on_Hf": 0.64}}, "Si_O_Si_bridges": 40, "oxygens_on_one_Si": 16, "O_O_bonds": 0}, "structure_from_the_learned_potentials": {"cell_angstrom": [10.5, 10.5, 28.0], "elements": "O Si Si Si O O O Si O O O Si Si O Si O Si Si Si O Si O O Si O O O Si Si O O O O O Si O O Si O O Si O O O O Si O O Si O O O O Si O Si O O O Si Si O O Si O O O O O O O O O O O O O O O Hf O O O Hf O O O Hf O O Hf O Hf O O O O Hf O O O Hf O O Hf O O Hf Hf Hf O O O Hf O Hf O O O O O Hf Hf Hf Hf O O O Hf Hf O O Hf O O O Hf Hf Hf O Hf O O O Ho Ho O O O Ho Ho O O O", "tags": "0011110000011011100100011010011000111010011111001101010011111000110111101221211111121212122121112112222112212112212122121212211112221222112122211111111111", "positions_angstrom": [[3.377, 3.662, 6.073], [4.443, 4.417, 7.057], [6.988, 6.234, 9.286], [1.37, 0.128, 13.654], [7.065, 7.492, 14.039], [8.183, 6.795, 10.281], [4.053, 10.207, 8.522], [3.452, 9.07, 7.519], [10.32, 10.194, 5.887], [0.429, 7.787, 7.17], [9.6, 4.135, 7.385], [4.4, 4.336, 12.753], [4.45, 0.708, 9.783], [0.727, 4.237, 5.43], [7.0, 2.77, 15.551], [3.154, 1.565, 10.18], [9.744, 7.071, 10.897], [1.226, 7.245, 8.519], [0.24, 4.218, 8.503], [5.089, 4.073, 18.194], [5.361, 7.169, 7.002], [0.87, 9.965, 8.342], [9.397, 2.346, 5.396], [7.106, 9.096, 14.424], [0.655, 1.288, 10.264], [4.699, 8.564, 6.615], [9.653, 3.58, 12.631], [9.644, 3.925, 5.798], [10.428, 0.563, 9.017], [4.758, 6.867, 14.854], [9.16, 10.432, 9.815], [4.219, 6.012, 6.934], [7.773, 5.666, 8.029], [6.551, 6.678, 6.01], [1.896, 1.777, 11.15], [5.761, 5.22, 13.04], [10.079, 3.784, 9.898], [0.819, 9.331, 6.842], [5.512, 2.002, 9.601], [2.749, 7.837, 8.357], [1.814, 3.294, 6.276], [4.94, 10.209, 11.008], [2.208, 0.808, 12.408], [3.172, 5.33, 13.279], [6.023, 2.183, 14.474], [2.833, 4.266, 14.538], [6.019, 4.172, 6.665], [0.948, 5.666, 8.615], [5.169, 9.373, 12.379], [4.192, 9.609, 13.656], [9.992, 1.498, 7.764], [9.551, 8.088, 12.152], [1.41, 1.772, 5.866], [5.129, 3.631, 9.806], [2.364, 9.515, 6.391], [7.235, 5.285, 6.52], [3.874, 3.175, 13.831], [4.433, 3.745, 11.274], [0.327, 7.716, 9.838], [0.069, 4.101, 11.424], [5.7, 6.777, 13.52], [4.112, 3.984, 8.582], [5.928, 7.349, 8.53], [10.37, 1.303, 6.182], [5.188, 7.725, 12.257], [1.536, 3.335, 11.536], [1.483, 3.366, 7.874], [6.733, 9.787, 12.889], [3.421, 6.908, 17.043], [10.482, 5.734, 11.509], [6.217, 4.883, 9.871], [8.346, 4.826, 5.403], [10.23, 6.917, 16.95], [3.402, 5.399, 20.786], [10.4, 0.148, 20.783], [8.492, 9.264, 18.198], [6.9, 7.926, 20.596], [1.718, 9.384, 18.634], [1.644, 1.563, 18.919], [3.49, 8.34, 18.492], [5.226, 9.262, 18.476], [8.646, 1.596, 18.897], [10.354, 4.366, 16.827], [10.402, 3.925, 22.172], [2.009, 0.74, 15.003], [8.65, 2.631, 22.543], [8.473, 4.085, 18.451], [1.651, 1.262, 21.066], [5.17, 1.66, 19.05], [5.15, 7.884, 22.552], [3.402, 3.924, 22.169], [9.143, 5.695, 14.942], [5.153, 1.261, 21.066], [6.821, 4.286, 16.208], [0.138, 9.466, 16.644], [0.028, 1.605, 16.932], [3.4, 2.672, 20.583], [10.385, 8.296, 18.422], [5.144, 6.694, 18.89], [1.655, 5.071, 22.603], [3.401, 0.146, 20.78], [8.651, 6.517, 21.083], [1.65, 2.631, 22.537], [1.831, 4.069, 18.367], [9.876, 3.91, 14.588], [8.651, 10.328, 22.6], [10.402, 5.401, 20.79], [6.841, 8.131, 18.532], [10.4, 9.181, 22.179], [1.672, 0.352, 17.089], [3.34, 4.637, 16.047], [5.151, 2.63, 22.538], [10.394, 2.676, 20.585], [8.606, 5.602, 17.125], [5.152, 5.07, 22.602], [1.554, 5.69, 17.131], [10.392, 7.928, 20.597], [8.648, 7.885, 22.558], [8.572, 2.533, 15.178], [6.9, 2.674, 20.584], [6.856, 1.723, 16.84], [8.65, 1.264, 21.069], [6.847, 2.783, 18.548], [5.153, 6.513, 21.08], [6.902, 3.923, 22.171], [8.646, 6.774, 18.929], [1.522, 6.801, 18.847], [1.328, 3.794, 14.601], [3.085, 8.064, 15.013], [3.401, 9.179, 22.175], [6.903, 5.399, 20.788], [1.652, 10.326, 22.597], [10.388, 2.918, 18.416], [5.15, 10.326, 22.598], [1.648, 7.885, 22.55], [8.653, 5.072, 22.604], [5.108, 5.687, 16.993], [3.463, 2.78, 18.499], [6.901, 9.179, 22.178], [1.54, 8.97, 13.875], [1.651, 6.514, 21.08], [6.902, 0.146, 20.783], [3.399, 7.924, 20.595], [6.865, 6.785, 16.96], [8.755, 0.317, 16.637], [10.202, 7.754, 14.666], [3.214, 9.389, 16.472], [6.214, 9.745, 15.565], [1.615, 6.727, 15.241], [8.942, 10.161, 11.901], [4.515, 0.779, 15.225], [10.338, 0.427, 13.28], [8.647, 9.394, 14.755], [3.393, 1.596, 16.943]]}, "structure_after_r2SCAN": {"cell_angstrom": [10.5, 10.5, 28.0], "elements": "O Si Si Si O O O Si O O O Si Si O Si O Si Si Si O Si O O Si O O O Si Si O O O O O Si O O Si O O Si O O O O Si O O Si O O O O Si O Si O O O Si Si O O Si O O O O O O O O O O O O O O O Hf O O O Hf O O O Hf O O Hf O Hf O O O O Hf O O O Hf O O Hf O O Hf Hf Hf O O O Hf O Hf O O O O O Hf Hf Hf Hf O O O Hf Hf O O Hf O O O Hf Hf Hf O Hf O O O Ho Ho O O O Ho Ho O O O", "tags": "0011110000011011100100011010011000111010011111001101010011111000110111101221211111121212122121112112222112212112212122121212211112221222112122211111111111", "positions_angstrom": [[3.377, 3.662, 6.073], [4.443, 4.417, 7.057], [6.984, 6.254, 9.272], [1.337, 0.407, 13.402], [6.98, 7.698, 13.874], [8.162, 6.855, 10.258], [4.053, 10.207, 8.522], [3.452, 9.07, 7.519], [10.32, 10.194, 5.887], [0.429, 7.787, 7.17], [9.6, 4.135, 7.385], [4.435, 4.406, 12.704], [4.424, 0.823, 9.665], [0.727, 4.237, 5.43], [6.79, 3.101, 15.142], [3.132, 1.736, 9.934], [9.711, 7.161, 10.842], [1.226, 7.245, 8.519], [0.24, 4.218, 8.503], [4.963, 4.564, 17.909], [5.361, 7.169, 7.002], [0.87, 9.965, 8.342], [9.397, 2.346, 5.396], [7.05, 9.299, 14.253], [0.638, 1.41, 10.17], [4.699, 8.564, 6.615], [9.608, 3.662, 12.529], [9.644, 3.925, 5.798], [10.428, 0.563, 9.017], [4.639, 7.095, 14.623], [9.162, 10.438, 9.8], [4.219, 6.012, 6.934], [7.773, 5.666, 8.029], [6.551, 6.678, 6.01], [1.912, 1.95, 10.958], [5.748, 5.383, 12.921], [9.999, 3.859, 9.873], [0.819, 9.331, 6.842], [5.559, 2.045, 9.519], [2.749, 7.837, 8.357], [1.814, 3.294, 6.276], [4.848, 10.375, 10.92], [2.277, 0.98, 12.189], [3.174, 5.431, 13.065], [6.046, 2.378, 13.945], [2.744, 4.501, 14.382], [6.019, 4.172, 6.665], [0.948, 5.666, 8.615], [5.103, 9.534, 12.244], [4.161, 9.81, 13.531], [9.992, 1.498, 7.764], [9.515, 8.236, 12.055], [1.41, 1.772, 5.866], [5.156, 3.652, 9.788], [2.364, 9.515, 6.391], [7.235, 5.285, 6.52], [3.848, 3.356, 13.884], [4.492, 3.697, 11.277], [0.322, 7.759, 9.804], [0.044, 4.21, 11.362], [5.638, 6.952, 13.339], [4.112, 3.984, 8.582], [5.928, 7.349, 8.53], [10.37, 1.303, 6.182], [5.112, 7.893, 12.086], [1.538, 3.492, 11.385], [1.483, 3.366, 7.874], [6.65, 9.957, 12.729], [3.253, 7.344, 16.705], [10.449, 5.844, 11.493], [6.22, 4.912, 9.87], [8.346, 4.826, 5.403], [10.092, 7.39, 16.549], [3.23, 5.919, 20.376], [10.229, 0.668, 20.373], [8.345, 9.76, 17.84], [6.729, 8.447, 20.186], [1.579, 9.874, 18.296], [1.471, 2.061, 18.521], [3.351, 8.837, 18.119], [5.072, 9.777, 18.136], [8.481, 2.067, 18.426], [10.222, 4.826, 16.534], [10.23, 4.445, 21.762], [1.958, 1.092, 14.709], [8.478, 3.152, 22.133], [8.259, 4.559, 18.033], [1.479, 1.782, 20.656], [4.987, 2.149, 18.654], [4.979, 8.404, 22.141], [3.23, 4.444, 21.758], [9.044, 5.979, 14.609], [4.981, 1.781, 20.656], [6.534, 4.609, 15.781], [-0.012, 9.982, 16.336], [-0.08, 2.106, 16.497], [3.228, 3.193, 20.172], [10.232, 8.792, 18.034], [4.987, 7.218, 18.499], [1.483, 5.592, 22.192], [3.229, 0.666, 20.37], [8.479, 7.037, 20.673], [1.479, 3.151, 22.126], [1.643, 4.557, 18.084], [9.791, 4.166, 14.444], [8.48, 10.848, 22.19], [10.23, 5.921, 20.38], [6.681, 8.651, 18.107], [10.228, 9.701, 21.768], [1.542, 0.82, 16.746], [3.178, 4.974, 15.89], [4.98, 3.15, 22.128], [10.222, 3.197, 20.174], [8.465, 6.086, 16.768], [4.98, 5.591, 22.191], [1.402, 6.137, 16.823], [10.22, 8.448, 20.187], [8.477, 8.405, 22.148], [8.404, 2.86, 15.026], [6.728, 3.195, 20.173], [6.474, 2.073, 16.423], [8.479, 1.785, 20.658], [6.646, 3.222, 18.109], [4.982, 7.033, 20.669], [6.731, 4.444, 21.761], [8.51, 7.276, 18.526], [1.348, 7.304, 18.476], [1.24, 4.054, 14.384], [2.996, 8.389, 14.763], [3.23, 9.7, 21.765], [6.732, 5.92, 20.378], [1.481, 10.847, 22.186], [10.225, 3.366, 18.035], [4.978, 10.847, 22.187], [1.477, 8.405, 22.14], [8.481, 5.593, 22.194], [4.964, 6.128, 16.667], [3.304, 3.303, 18.089], [6.73, 9.699, 21.767], [1.472, 9.264, 13.636], [1.48, 7.034, 20.67], [6.73, 0.667, 20.373], [3.227, 8.445, 20.184], [6.723, 7.196, 16.602], [8.639, 0.774, 16.274], [10.134, 7.99, 14.286], [3.111, 9.8, 16.163], [6.225, 9.977, 15.43], [1.526, 7.0, 14.876], [8.836, 10.318, 11.853], [4.497, 1.109, 15.026], [10.316, 0.71, 13.013], [8.601, 9.666, 14.429], [3.285, 2.037, 16.597]]}, "notes_on_the_results": {"known_limit": "Where our DFT code holds a lanthanide's 4f shell in the core, it uses pslibrary's PAW files with an added f projector. That projector was set by agreement with VASP, so a repeat in VASP isn't wholly independent. "}, "run_times": ["melt and quench of 2 cells with the learned potential PET-MAD, 64 runs (154 atoms): 1,901 to 5,498 s each on 4 vCPUs (AMD EPYC, Intel Xeon).", "r²SCAN relaxation in our DFT code, 128 runs (154 atoms): 103 to 530 s each on 16 vCPUs (AMD EPYC, Intel Xeon).", "HSE06 single point in our DFT code, 4 runs (154 atoms): 610 to 1,066 s each on 16 vCPUs (AMD EPYC, Intel Xeon)."]}